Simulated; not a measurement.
{"defect": "Al in place of Ti", "place": "in the electrode's outer plane at interface 1", "stack": "monoclinic ZrO₂(010) between TiN(001) electrodes", "series": ["The electrode's outermost Ti site at interface 1, in a stack of monoclinic ZrO₂(010) between TiN(001) electrodes, by what takes it", "Al in place of Ti, in a stack of monoclinic ZrO₂(010) between TiN(001) electrodes, by its depth"], "model": "The clean cell has 288 atoms and an area of 108 Å², with sides of 10.7 and 10.8 Å. It repeats the electrode and the oxide with no vacuum, so it's a shorted capacitor with two interfaces, whose outer planes of metal are 21.6 Å apart. The electrode is 5 atomic planes of rock-salt TiN(001). It's strained by +3.3% and −2.3% in the plane, to fit the oxide, which has r²SCAN's lattice. The oxide has its exact formula, with no further oxygen for the electrode. From interface 1 to 2, its planes of 8 cations have 12, 12, 16, 16, 16, 16, 13 and 11 O atoms before, between and after them. The electrode has drawn O outwards, so that the oxide's outer layers are rebuilt and have O vacancies of their own. The learned potential PET-MAD annealed its faces from 2200 K, with springs that kept the electrode whole and the layers from mixing. r²SCAN took the lowest of 3 such stacks, tried 14 local disturbances on it (none of the last round lowered it by over 0.06 eV), and relaxed its atoms and period. It is one model, and a real interface has many structures. This stack's scavenging energies on an inner site of N are for the electrode's middle plane. ", "method": "Plane-wave PAW DFT, with waves that fade out about a cutoff of 510 eV and end at 561, a shifted 2×2×1 k-mesh and 0.2 eV of Gaussian smearing, extrapolated to none. The meta-GGA r²SCAN relaxed all the atoms. The screened hybrid HSE06, the meta-GGA LAK and the GGA PBEsol are single points on its structures. Each functional's last run had a search for lower electronic states, and a free spin unless a note says otherwise. A hybrid gives the oxide the widest gap of these, and is the least suited to the metal. The learned potential PET-MAD relaxed 11 starts at this site. r²SCAN relaxed 1 of the resulting forms. Before r²SCAN's lowest form was chosen, another learned potential relaxed 64 distortions of the best so far, which gave no new form to try. The lattice is the clean stack's. Every formation energy includes r²SCAN's step to a 4×4×1 mesh, which is −0.01 eV. The oxide's band edges are its bulk's in the same functional, lined up by the potential at its inner atoms. The cell is neutral, so any charge on the defect comes from the electrodes, whose Fermi level sets it. Every value is for this cell's 9.2 × 10¹³ defects per cm², with no correction to a lone defect. Inside the oxide that density favours smaller charges, lowers a positive defect's levels and raises a negative one's. No value has vibrations or temperature.", "known_errors": "Against 10 measured barriers for electrons, in stacks with stoichiometric interfaces, HSE06 was 1.34 eV off on average (42% of their size), mostly too low. That failed our check, as it did no better between like cases than predicting no change. Against 8 measured barriers for electrons, in stacks with oxidised interfaces, HSE06 was 0.80 eV off on average (25% of their size), mostly too low. That failed our check, as it did no better between like cases than predicting no change. A defect's shift of the barrier had the measured sign in 9 of 9 cases in HSE06, as a median over sites, though 7 of those medians were under 0.1 eV. No formation energy or size of a shift was checked. Where this model's barriers differ from a real gate's, a defect inside the oxide can take another charge there, and its energy differs by about its charge times that. In r²SCAN, doubling the cell's area (at one k-point) lowered the formation energies of charged defects inside the oxide by 0.07 to 0.21 eV in HfO₂ (four cases, averaging 3.5% of their mean size) and by 0.4 to 0.5 eV in SiO₂ (three, 23%). It moved two in amorphous Al₂O₃ by −0.1 and +0.7 eV, the second of which had rebuilt the small cell's glass, and two at an interface by up to 0.06 eV. A harder search, from other random starts, agreed within 0.02 eV in 22 of 23 sampled cases, and lowered one O vacancy in a glass by 1.4 eV (23%). Both used only PET-MAD. Further starts from another learned potential lowered 5 of 50 cases by over 0.1 eV, by a median of 0.4 eV (19%) and up to 4.8, and the method says whether this case had those. No search annealed, so a lower form can still be missed, above all in a glass.", "notes": ["In LAK and PBEsol the oxide's inner atoms hold a little charge at the Fermi level, in the tails of the electrode's states or in states of their own."], "conventions": "A formation energy exchanges atoms with fcc Al and hcp Ti. A solid element has its r²SCAN structure and no spin, and a hybrid's energy for a metal is a doubtful zero. Edges and peaks count from the Fermi level, and the near atoms' places from the defect, with z rising through the oxide from interface 1 to 2. The barrier runs from the Fermi level to the oxide's conduction edge. The bands' shift fades towards a far electrode because the two are shorted. The barrier's shift follows that of the bands back to the nearer interface, and a positive one raises the electrode's effective work function.", "the_site_in_the_clean_stack_in_r²SCAN": [{"atom": "Ti114", "bonds_angstrom": ["O 1.98", "N 2.09", "N 2.11", "N 2.12", "N 2.13", "N 2.17"], "bader_charge": 1.95}], "formation_energy_eV": {"HSE06": 1.51, "LAK": 1.45, "r²SCAN": 1.47, "PBEsol": 1.6}, "electron_barrier_of_the_clean_interface_eV": {"HSE06": 0.57, "LAK": 0.39, "r²SCAN": 0.38, "PBEsol": 0.32}, "shift_of_that_barrier_eV": {"HSE06": 0.01, "LAK": 0.01, "r²SCAN": 0.01, "PBEsol": 0.01}, "agreement_of_the_functionals": {"formation_energy": "the same sign in all, with a spread of 0.15 eV, or 10% of its mean size", "shift_of_the_barrier": "within 0.02 eV of zero in all, with a spread of 0.00 eV"}, "relaxed_structure": {"r²SCAN": {"bonds_angstrom": {"Al289": {"O138": 1.82, "N109": 2.05, "N102": 2.05, "N116": 2.08, "N97": 2.13, "N82": 2.16}}, "largest_move_of_a_host_atom_angstrom": {"within 5 Å": 0.08, "beyond": 0.02}, "near_atoms_angstrom": {"Al289": [0.0, 0.0, 0.0], "O138": [-0.11, -0.12, 1.81], "N109": [2.0, -0.44, -0.15], "N102": [0.3, 2.03, -0.16], "N116": [-2.04, 0.4, -0.13], "N97": [-0.32, -2.1, -0.03], "N82": [-0.02, -0.04, -2.16], "Ti113": [2.33, 1.61, -0.11], "Ti115": [-2.35, -1.75, -0.16], "Ti118": [-1.69, 2.44, -0.16], "Ti94": [2.03, -0.45, -2.22], "Ti87": [0.3, 2.05, -2.23], "Ti95": [-2.07, 0.4, -2.21], "Ti103": [1.68, -2.56, -0.15], "Ti76": [-0.32, -2.15, -2.21], "Zr132": [-0.36, -2.27, 2.43], "Zr134": [-1.35, 0.85, 2.99]}}}, "electrons": {"HSE06": {"oxide_edges_nearest_the_defect_in_the_clean_stack_eV": {"valence": -4.64, "conduction": 0.57}, "bader_charges": {"Al289": 2.54, "O138": -1.42, "N109": -1.86, "N102": -1.85, "N116": -1.88, "N97": -1.9, "N82": -1.93}, "their_changes_from_the_clean_stack": {"O138": -0.13, "N109": -0.11, "N102": -0.11, "N116": -0.1, "N97": -0.08, "N82": -0.05}, "spin_on_the_near_atoms_muB": 0.0, "shift_of_the_oxide's_bands_eV_by_distance_from_that_interface": {"5 Å": 0.01, "8 Å": 0.01, "11 Å": 0.01, "14 Å": 0.0, "17 Å": 0.0}}, "LAK": {"oxide_edges_nearest_the_defect_in_the_clean_stack_eV": {"valence": -3.9, "conduction": 0.39}, "bader_charges": {"Al289": 2.56, "O138": -1.42, "N109": -1.87, "N102": -1.87, "N116": -1.9, "N97": -1.92, "N82": -1.95}, "their_changes_from_the_clean_stack": {"O138": -0.13, "N109": -0.11, "N102": -0.1, "N116": -0.1, "N97": -0.08, "N82": -0.05}, "spin_on_the_near_atoms_muB": 0.0, "shift_of_the_oxide's_bands_eV_by_distance_from_that_interface": {"5 Å": 0.0, "8 Å": 0.01, "11 Å": 0.01, "14 Å": 0.0, "17 Å": 0.0}}, "r²SCAN": {"oxide_edges_nearest_the_defect_in_the_clean_stack_eV": {"valence": -3.78, "conduction": 0.38}, "bader_charges": {"Al289": 2.55, "O138": -1.41, "N109": -1.82, "N102": -1.82, "N116": -1.85, "N97": -1.87, "N82": -1.9}, "their_changes_from_the_clean_stack": {"O138": -0.14, "N109": -0.12, "N102": -0.12, "N116": -0.11, "N97": -0.09, "N82": -0.06}, "spin_on_the_near_atoms_muB": 0.0, "shift_of_the_oxide's_bands_eV_by_distance_from_that_interface": {"5 Å": 0.0, "8 Å": 0.01, "11 Å": 0.01, "14 Å": 0.0, "17 Å": 0.0}}, "PBEsol": {"oxide_edges_nearest_the_defect_in_the_clean_stack_eV": {"valence": -3.27, "conduction": 0.32}, "bader_charges": {"Al289": 2.48, "O138": -1.36, "N109": -1.73, "N102": -1.73, "N116": -1.75, "N97": -1.78, "N82": -1.8}, "their_changes_from_the_clean_stack": {"O138": -0.15, "N109": -0.12, "N102": -0.12, "N116": -0.11, "N97": -0.09, "N82": -0.07}, "spin_on_the_near_atoms_muB": 0.0, "shift_of_the_oxide's_bands_eV_by_distance_from_that_interface": {"5 Å": 0.0, "8 Å": 0.01, "11 Å": 0.01, "14 Å": 0.0, "17 Å": 0.0}}}, "run_times": ["search of the defect's forms with the learned potential PET-MAD (288 atoms): 186 s on 16 vCPUs (AMD EPYC).", "relaxation with r²SCAN, 2 runs (288 atoms): 156 to 608 s each on 16 vCPUs (AMD EPYC, AMD EPYC 9R45).", "single point with r²SCAN, 4 runs (288 atoms): 542 to 1,652 s each on 32 vCPUs (AMD EPYC, AMD EPYC 9755).", "relaxation with r²SCAN (288 atoms): 339 s on 32 vCPUs (AMD EPYC).", "relaxations with a learned potential, and not DFT (288 atoms): 13 s on one shared H100.", "single point with r²SCAN (288 atoms): 1,813 s on 16 vCPUs (AMD EPYC).", "single point with HSE06 (288 atoms): 288 s on one H200.", "run in the DFT code that needed a larger machine (288 atoms): 6,834 s on 60 vCPUs (Intel Xeon).", "single point with HSE06 (288 atoms): 299 s on one H100.", "single point with LAK (288 atoms): 827 s on 32 vCPUs (AMD EPYC).", "single point with LAK (288 atoms): 3,570 s on 16 vCPUs (Intel Xeon Platinum 8488C).", "single point with PBEsol (288 atoms): 513 s on 32 vCPUs (AMD EPYC).", "single point with PBEsol (288 atoms): 2,409 s on 16 vCPUs (Intel Xeon 6975P-C)."]}